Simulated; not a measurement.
{"series": "Adatoms on W(110) with Co in a quarter of its top layer", "what_changes": "the adatom", "about": "These values are gathered from the members' own records, and the series may have further members that aren't given here. A pair of members is compared in the methods that have both. The methods disagree on it if two put it in opposite orders, each by more than any stated margin, and it's otherwise too close to tell if one is within that margin. Signs are counted likewise. A percentage is null where the mean size is within the margin. Agreement between methods doesn't show that they're right.", "quantities": [{"quantity": "barrier for hopping, in the easiest direction, in eV", "methods_and_checks": ["Plane-wave PAW in the DFT code. Sites and paths were searched on a learned potential that was corrected to each member's first method, and were converged in every semilocal one, while any hybrid's values are single points. A barrier for hopping is the highest saddle on the lowest route that was found from the adatom's lowest site to a copy of it, less that site's energy. On flat faces, mostly of metals, r²SCAN+rVV10's barriers have a median error of 26% against 87 measurements, which misses our mark of 20%. No strained, capped, alloyed or partly covered metal was among them."], "members": [{"member": "Cu", "PBEsol": 0.562, "r²SCAN+rVV10": 0.473, "RPBE": 0.365}, {"member": "Mo", "PBEsol": 1.392, "r²SCAN+rVV10": 1.037, "RPBE": 1.11}, {"member": "Ru", "note": "Its own record lists a doubt.", "PBEsol": 0.999, "r²SCAN+rVV10": 0.941, "RPBE": 0.87}], "agreement": {"margin": 0.02, "all methods": {"on_each_member's_sign": {"agree": 3, "disagree": 0}, "on_each_pair's_order": {"agree": 3, "disagree": 0}}, "r²SCAN+rVV10 against PBEsol": {"on_each_member's_sign": {"agree": 3, "disagree": 0}, "on_each_pair's_order": {"agree": 3, "disagree": 0}, "mean_difference": -0.167, "mean_absolute_difference_as_percent_of_the_mean_size": 17.0, "mean_absolute_difference_in_changes_between_members_as_percent_of_their_mean_size": 35.8}, "RPBE against PBEsol": {"on_each_member's_sign": {"agree": 3, "disagree": 0}, "on_each_pair's_order": {"agree": 3, "disagree": 0}, "mean_difference": -0.203, "mean_absolute_difference_as_percent_of_the_mean_size": 20.6, "mean_absolute_difference_in_changes_between_members_as_percent_of_their_mean_size": 18.4}}}, {"quantity": "adsorption energy, in eV", "methods_and_checks": ["Plane-wave PAW in the DFT code. Sites and paths were searched on a learned potential that was corrected to each member's first method, and were converged in every semilocal one, while any hybrid's values are single points. An adsorption energy is from the clean slab and the free atom, and is negative where the atom binds. Against 26 measured adsorption energies of metal atoms, nearly all on metals, r²SCAN+rVV10's median error is 26% (0.53 eV; always guessing the measured median gives 15%), and it binds too strongly in 21. That misses our mark of 10%."], "members": [{"member": "Cu", "PBEsol": -4.069, "r²SCAN+rVV10": -4.053, "RPBE": -3.165}, {"member": "Mo", "PBEsol": -6.514, "r²SCAN+rVV10": -5.303, "RPBE": -5.147}, {"member": "Ru", "note": "Its own record lists a doubt.", "PBEsol": -7.559, "r²SCAN+rVV10": -6.668, "RPBE": -6.124}], "agreement": {"margin": 0.02, "all methods": {"on_each_member's_sign": {"agree": 3, "disagree": 0}, "on_each_pair's_order": {"agree": 3, "disagree": 0}}, "r²SCAN+rVV10 against PBEsol": {"on_each_member's_sign": {"agree": 3, "disagree": 0}, "on_each_pair's_order": {"agree": 3, "disagree": 0}, "mean_difference": 0.706, "mean_absolute_difference_as_percent_of_the_mean_size": 11.7, "mean_absolute_difference_in_changes_between_members_as_percent_of_their_mean_size": 34.2}, "RPBE against PBEsol": {"on_each_member's_sign": {"agree": 3, "disagree": 0}, "on_each_pair's_order": {"agree": 3, "disagree": 0}, "mean_difference": 1.24, "mean_absolute_difference_as_percent_of_the_mean_size": 20.4, "mean_absolute_difference_in_changes_between_members_as_percent_of_their_mean_size": 15.2}}}, {"quantity": "barrier for exchange with a surface atom, in eV", "methods_and_checks": ["Plane-wave PAW in the DFT code. Sites and paths were searched on a learned potential that was corrected to each member's first method, and were converged in every semilocal one, while any hybrid's values are single points. In an exchange the adatom takes a surface atom's place, and that atom becomes the adatom. On flat faces, mostly of metals, r²SCAN+rVV10's barriers have a median error of 26% against 87 measurements, which misses our mark of 20%. No strained, capped, alloyed or partly covered metal was among them."], "members": [{"member": "Mo", "PBEsol": 1.472, "r²SCAN+rVV10": 2.042, "RPBE": 1.687}, {"member": "Ru", "note": "Its own record lists a doubt.", "RPBE": 1.493}]}]}